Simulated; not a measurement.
{"formula": "Ag2In2TeSe3", "space_group": "C2", "property": "spin–orbit splittings at the band edges", "method": {"name": "r²SCAN with spin–orbit coupling", "program": "dft", "known_error": "In our tests on 11 semiconductors with no atom heavier than tellurium, r²SCAN's split-off energies were typically 5% under the measured ones (in Carrier and Wei, arXiv:cond-mat/0403409), while its gaps are usually too narrow, and its spin splittings have had only one test against measurement (Sakano et al., arXiv:1205.3005)."}, "notes": ["The bands, and so the gap, were made self-consistent with spin–orbit coupling, with no atom moved.", "Coordinates of k are in the reciprocal axes of the conventional cell.", "The remaining notes are on the crystal's structure and ground state.", "The ground state's two gaps alone don't show whether spin–orbit coupling has inverted the bands.", "r²SCAN+rVV10 puts Cu's and Ag's filled d levels too high, so such a compound's gap is typically 0.6 to 1.1 eV too narrow, and can close."], "caution": "Some of these results are doubtful; see the notes after them.", "structure": {"cell": {"a": 13.485, "b": 6.165, "c": 6.248, "beta": 116.81}, "sites": [["Ag", "4c", 0.1331, 0, 0.8679], ["In", "4c", 0.1272, 0.5196, 0.3848], ["Te", "2a", 0, 0.2526, 0], ["Se", "2b", 0, 0.7603, 0.5], ["Se", "4c", 0.2507, 0.2659, 0.7412]], "relaxed_in": "r²SCAN+rVV10", "starting_structure": "a calculated one from the Open Quantum Materials Database"}, "values": {"r²SCAN_gap_without_the_coupling_eV": 0.44, "r²SCAN_gap_with_the_coupling_eV": 0.37, "valence_top_at": "near k = (0.01, 0, −0.01)", "conduction_bottom_at": "near k = (0.01, 0, 0)", "valence_split_off_energy_eV": 0.32, "valence_spin_splitting_meV": 7, "valence_spin_splitting_coefficient_α_eV_Å": 0.5, "conduction_spin_splitting_meV": 6, "conduction_spin_splitting_coefficient_α_eV_Å": 0.54}, "ground_state": {"method": "r²SCAN+rVV10", "program": "dft", "energy_above_hull_meV_per_atom": 8, "magnetic_order": "none"}, "notes_on_the_results": {"notes": ["In so narrow a gap the coupling may have inverted the bands, which this calculation doesn't check.", "r²SCAN's gap with the coupling, 0.37 eV, is well under HSE06's with spin–orbit coupling, 0.82, which can make the spin splittings many times too large.", "Without the coupling, the valence edge at Γ has three levels within 186 meV. With it, the second pair of levels there lies 111 meV lower than the first, and the third 404 meV lower. That fits one threefold level which the crystal field has split, with a split-off energy of 324 meV, though the levels' orbitals weren't examined.", "Without the coupling, the conduction edge isn't a threefold level that lies clear of the other bands, so it gets no split-off energy.", "Spins at the valence edge: the band's two branches lie 7.2 meV apart. The edge lies 0.014 Å⁻¹ from Γ, where time reversal makes them meet, and 1.6 meV higher than the band there. Near Γ they part by 2αk, with a linear coefficient α of 0.50 eV Å along [1 0 2], 0.21 along [0 1 0], and 0.13 at right angles to both. The spins mix Rashba's pattern with Dresselhaus's. Their component along any one axis makes up at most 87% of their squared length, with each direction of k weighted by its splitting squared. By the same measure, Rashba's pattern makes up 41%. But the spin–orbit field that splits the branches keeps less to one axis than the spins do, since they follow it more fully along some axes than along others. The field's share, which is the largest α² over the sum of α² along α's three principal axes, is 80%, and counts as the overall share.", "Spins at the conduction edge: the band's two branches lie 5.9 meV apart. The edge lies 0.005 Å⁻¹ from Γ, where time reversal makes them meet, and under 1 meV lower than the band there. Near Γ they part by 2αk, with a linear coefficient α of 0.54 eV Å roughly along [1 0 1], 0.31 roughly along [0 0 1], and 0.10 at right angles to both. The spins circle round the point at right angles to k, in Rashba's pattern. Their component along any one axis makes up at most 74% of their squared length, with each direction of k weighted by its splitting squared. By the same measure, Rashba's pattern makes up 89%."]}, "run_times": {"this_property": ["r²SCAN single point, 2 runs (8 atoms): 10 s (36 k-points) and 22 s (180 k-points) on 4 vCPUs (AMD EPYC).", "r²SCAN single point with band energies (8 atoms, 96 k-points, bands at 180 k-points): 14 s on 16 vCPUs (AMD EPYC).", "r²SCAN single point with band energies, 3 runs (8 atoms, 96 k-points): from 13 s (bands at 6 k-points) to 16 s (bands at 15 k-points) on 4 vCPUs (AMD EPYC), summing to 43 s.", "r²SCAN+SOC single point with band energies (8 atoms, 72 k-points, with a search for the band edges over many further k-points): 40 s on 16 vCPUs (AMD EPYC).", "Together these used 19 vCPU-minutes."]}}